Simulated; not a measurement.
{"formula": "LaScSb", "space_group": "P4/nmm", "property": "electric field gradients and quadrupole couplings", "method": {"name": "r²SCAN+rVV10", "program": "dft", "known_error": "In our tests on 74 crystals, none a known magnet or with a U, 83 quadrupole couplings lay typically 10% from the measured ones, but small ones can be far off, and in four salts with nearly degenerate d orbitals Fe's Mössbauer splittings were mostly 1.6 to 3 times too large."}, "notes": ["The gradients are for atoms at rest. Vzz is the tensor's principal value of largest size. A coupling is the size of eQVzz/h, for the isotope's tabulated quadrupole moment Q (Stone, IAEA, INDC(NDS)-0833, 2021).", "Spin–orbit coupling is left out, which can move the gradients at and beside Sb. In our tests it moved some heavy elements' by next to nothing, and Bi's in Bi₂Se₃ by over half.", "The gradients are those of the magnetic state, whose order, uneven filling of the orbitals or slight distortion can give a site a gradient or an asymmetry that the structure's symmetry forbids. Where it makes a site's atoms differ, the largest is given. An NQR line leaves out the hyperfine field of that order, which would split it.", "The remaining notes are on the crystal's structure and ground state.", "r²SCAN+rVV10 can give a metal moments that are too large, or that the real one lacks, and can choose the wrong order."], "caution": "Some of these results are doubtful; see the notes after them.", "structure": {"origin_choice": 2, "cell": {"a": 4.435, "c": 8.655}, "sites": [["La", "2c", 0.25, 0.25, 0.3556], ["Sc", "2a", 0.75, 0.25, 0], ["Sb", "2c", 0.25, 0.25, 0.7602]], "relaxed_in": "r²SCAN+rVV10", "starting_structure": "a calculated one from the Alexandria database"}, "values": {"sites": {"La": {"Vzz_1e21_V_per_m2": null}, "Sc": {"Vzz_1e21_V_per_m2": null}, "Sb": {"Vzz_1e21_V_per_m2": 4.14, "asymmetry": 0.0, "Vzz_axis": "along c", "isotope": "121Sb", "quadrupole_coupling_size_MHz": 54.3, "highest_NQR_line_MHz": 16.3}}}, "ground_state": {"method": "r²SCAN+rVV10", "program": "dft", "energy_above_hull_meV_per_atom": 7, "magnetic_order": "ferromagnetic", "kind_of_order_is_decided_in_this_method": false}, "notes_on_the_results": {"notes": ["In 10²¹ V/m², Vzz comes out as −3.51 (asymmetry 0.00) at La and −0.42 (asymmetry 0.00) at Sc. That isn't given as a value, since it changes much with the k-points.", "At Sb, a coarser mesh of k-points changes the gradient by 11%.", "The remaining notes are on the crystal's structure and ground state.", "The crystal lies 7 meV per atom above another structure of this formula, one from the Materials Project in space group I4/mmm.", "The magnetic order is undecided, since the lowest states are too close to rank with confidence."]}, "run_times": {"this_property": ["r²SCAN+rVV10 single point with electric field gradients, 2 runs (6 atoms, spin-polarised): 48 s (1,152 k-points) and 59 s (2,366 k-points) on 16 vCPUs (AMD EPYC).", "r²SCAN+rVV10 single point (6 atoms, 512 k-points, spin-polarised): 94 s on 4 vCPUs (AMD EPYC).", "Together these used 35 vCPU-minutes."]}}